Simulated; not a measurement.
{"series": "Scattering at the faces of W (bcc), with a quarter of a further layer, on random sites", "what_changes": "the face", "about": "These values are gathered from the members' own records, and the series may have further members that aren't given here. A pair of members is compared in the methods that have both. The methods disagree on it if two put it in opposite orders, each by more than any stated margin, and it's otherwise too close to tell if one is within that margin. Signs are counted likewise. A percentage is null where the mean size is within the margin. Agreement between methods doesn't show that they're right.", "quantities": [{"quantity": "drift_lost", "methods_and_checks": ["Plane-wave PAW DFT in the DFT code gave the probabilities with which the face reflects each Bloch state at the Fermi level of a half-infinite crystal into each other one. Boltzmann's equation then gave what that costs a current along the face, with the crystal's own band velocities and one mean free path for all states. Nothing is fitted. Structures were relaxed in r²SCAN (with rVV10 under a sheet), in cells about 1 nm wide, but for steps and ordered layers. A learned potential first relaxed any defects and roughness, and annealed or melted any cover that was laid at random, which may have ordered. All methods share those structures. Faces and their endings were chosen by their geometry, and not by their energies. drift_lost is 0 for a face that keeps every electron's velocity along it, and 1 for a diffuse one, and it passes 1 where electrons are turned back. One minus it is the specularity that gives a thick film the same resistivity under Fuchs' boundary condition on this crystal's own Fermi surface. That isn't the one that the free-electron formula would fit, nor the share that keeps its wavevector. The added resistivity times the thickness is for one such face on a film that is much thicker than the mean free path, and doesn't depend on that path. Both are means over the current's directions in the face, unless one is named. A point defect's cross-section is the rise in drift_lost over the flat bare face's, times the area for each defect. The atoms are frozen. Left out are roughness on scales beyond the cell, any conduction by surface states or by a covering layer itself, collisions while an electron lingers at the face, and a thin film's own quantised bands. This method missed its lab check. The main method differed from 14 measured rises in resistivity of thin single-crystal films, of 6 elemental metals, by a factor of 1.8 on average (all too low), with a guessed roughness or cover and the other face diffuse. In the one magnet it was over fourfold too low. It differed from 12 measured effects of covering or roughening a face by a factor of 2.0 on average, and on differences between one metal's covers did hardly better than predicting none. Nearly all of those measurements are from one laboratory. No compound has a firm check. Earlier calculations of scattering at faces missed too. For adsorbates in eight small cells, a cutoff of 570 eV, a thicker slab and a denser self-consistent mesh each moved drift_lost by at most 1.5%, four times the summed k-points by at most 3% (but one bare face's by 7%), and a deeper and finer relaxation by at most 6%. Cells 1.5 times as wide moved it by at most 3% for four rough faces and by +13% for an oxidised one, and raised four lone adsorbates' cross-sections by 0 to 23%. A smearing of 0.2 eV can itself change a face's reflections. Quantum wave packets, in tight-binding models fitted to DFT, were run on wide unrelaxed films 4 to 10 nm thick, with a lifetime of 15 fs. Their rise over the bulk's resistivity was the following multiple of this model's for the same finite film: 1.07 to 1.4 for rough Cu(111) and Cu(100), 1.4 to 1.6 for rough Rh(111), 1.6 to 2.4 for rough Mo(100), 0.8 to 0.9 for flat Cu(111), 1.2 to 1.3 for flat Rh(111), and 1.6 to 1.9 for flat Mo(100). On flat Cu(100) they gave a rise of 2 to 4%, where this model gives under 0.5%."], "members": [{"member": "W(110)", "note": "A whole layer of the conductor is 2.24 Å thick.", "r²SCAN": 0.68, "PBEsol": 0.706, "LAK": 0.67, "PBEsol+SOC": 0.713}, {"member": "W(100)", "note": "A whole layer of the conductor is 1.58 Å thick. In this cell the flat bare face is reconstructed, with its outermost atoms 0.27 Å rms off the crystal's period. It may differ in another cell or when warm.", "r²SCAN": 0.829, "PBEsol": 0.832, "LAK": 0.862, "PBEsol+SOC": 0.779}], "agreement": {"margin": 0.02, "all methods": {"on_each_member's_sign": {"agree": 2, "disagree": 0}, "on_each_pair's_order": {"agree": 1, "disagree": 0}}, "PBEsol against r²SCAN": {"on_each_member's_sign": {"agree": 2, "disagree": 0}, "on_each_pair's_order": {"agree": 1, "disagree": 0}, "mean_difference": 0.0145, "mean_absolute_difference_as_percent_of_the_mean_size": 1.9, "mean_absolute_difference_in_changes_between_members_as_percent_of_their_mean_size": 15.4}, "LAK against r²SCAN": {"on_each_member's_sign": {"agree": 2, "disagree": 0}, "on_each_pair's_order": {"agree": 1, "disagree": 0}, "mean_difference": 0.0115, "mean_absolute_difference_as_percent_of_the_mean_size": 2.8, "mean_absolute_difference_in_changes_between_members_as_percent_of_their_mean_size": 28.9}, "PBEsol+SOC against r²SCAN": {"on_each_member's_sign": {"agree": 2, "disagree": 0}, "on_each_pair's_order": {"agree": 1, "disagree": 0}, "mean_difference": -0.0085, "mean_absolute_difference_as_percent_of_the_mean_size": 5.5, "mean_absolute_difference_in_changes_between_members_as_percent_of_their_mean_size": 55.7}}}, {"quantity": "one face's added resistivity times the film's thickness, in µΩ cm nm", "methods_and_checks": ["Plane-wave PAW DFT in the DFT code gave the probabilities with which the face reflects each Bloch state at the Fermi level of a half-infinite crystal into each other one. Boltzmann's equation then gave what that costs a current along the face, with the crystal's own band velocities and one mean free path for all states. Nothing is fitted. Structures were relaxed in r²SCAN (with rVV10 under a sheet), in cells about 1 nm wide, but for steps and ordered layers. A learned potential first relaxed any defects and roughness, and annealed or melted any cover that was laid at random, which may have ordered. All methods share those structures. Faces and their endings were chosen by their geometry, and not by their energies. drift_lost is 0 for a face that keeps every electron's velocity along it, and 1 for a diffuse one, and it passes 1 where electrons are turned back. One minus it is the specularity that gives a thick film the same resistivity under Fuchs' boundary condition on this crystal's own Fermi surface. That isn't the one that the free-electron formula would fit, nor the share that keeps its wavevector. The added resistivity times the thickness is for one such face on a film that is much thicker than the mean free path, and doesn't depend on that path. Both are means over the current's directions in the face, unless one is named. A point defect's cross-section is the rise in drift_lost over the flat bare face's, times the area for each defect. The atoms are frozen. Left out are roughness on scales beyond the cell, any conduction by surface states or by a covering layer itself, collisions while an electron lingers at the face, and a thin film's own quantised bands. This method missed its lab check. The main method differed from 14 measured rises in resistivity of thin single-crystal films, of 6 elemental metals, by a factor of 1.8 on average (all too low), with a guessed roughness or cover and the other face diffuse. In the one magnet it was over fourfold too low. It differed from 12 measured effects of covering or roughening a face by a factor of 2.0 on average, and on differences between one metal's covers did hardly better than predicting none. Nearly all of those measurements are from one laboratory. No compound has a firm check. Earlier calculations of scattering at faces missed too. For adsorbates in eight small cells, a cutoff of 570 eV, a thicker slab and a denser self-consistent mesh each moved drift_lost by at most 1.5%, four times the summed k-points by at most 3% (but one bare face's by 7%), and a deeper and finer relaxation by at most 6%. Cells 1.5 times as wide moved it by at most 3% for four rough faces and by +13% for an oxidised one, and raised four lone adsorbates' cross-sections by 0 to 23%. A smearing of 0.2 eV can itself change a face's reflections. Quantum wave packets, in tight-binding models fitted to DFT, were run on wide unrelaxed films 4 to 10 nm thick, with a lifetime of 15 fs. Their rise over the bulk's resistivity was the following multiple of this model's for the same finite film: 1.07 to 1.4 for rough Cu(111) and Cu(100), 1.4 to 1.6 for rough Rh(111), 1.6 to 2.4 for rough Mo(100), 0.8 to 0.9 for flat Cu(111), 1.2 to 1.3 for flat Rh(111), and 1.6 to 1.9 for flat Mo(100). On flat Cu(100) they gave a rise of 2 to 4%, where this model gives under 0.5%."], "members": [{"member": "W(110)", "note": "A whole layer of the conductor is 2.24 Å thick.", "r²SCAN": 9.89, "PBEsol": 9.48, "LAK": 10.93, "PBEsol+SOC": 11.24}, {"member": "W(100)", "note": "A whole layer of the conductor is 1.58 Å thick. In this cell the flat bare face is reconstructed, with its outermost atoms 0.27 Å rms off the crystal's period. It may differ in another cell or when warm.", "r²SCAN": 16.11, "PBEsol": 14.4, "LAK": 19.77, "PBEsol+SOC": 15.75}], "agreement": {"margin": 0.3, "all methods": {"on_each_member's_sign": {"agree": 2, "disagree": 0}, "on_each_pair's_order": {"agree": 1, "disagree": 0}}, "PBEsol against r²SCAN": {"on_each_member's_sign": {"agree": 2, "disagree": 0}, "on_each_pair's_order": {"agree": 1, "disagree": 0}, "mean_difference": -1.06, "mean_absolute_difference_as_percent_of_the_mean_size": 8.2, "mean_absolute_difference_in_changes_between_members_as_percent_of_their_mean_size": 20.9}, "LAK against r²SCAN": {"on_each_member's_sign": {"agree": 2, "disagree": 0}, "on_each_pair's_order": {"agree": 1, "disagree": 0}, "mean_difference": 2.35, "mean_absolute_difference_as_percent_of_the_mean_size": 18.1, "mean_absolute_difference_in_changes_between_members_as_percent_of_their_mean_size": 42.1}, "PBEsol+SOC against r²SCAN": {"on_each_member's_sign": {"agree": 2, "disagree": 0}, "on_each_pair's_order": {"agree": 1, "disagree": 0}, "mean_difference": 0.495, "mean_absolute_difference_as_percent_of_the_mean_size": 6.6, "mean_absolute_difference_in_changes_between_members_as_percent_of_their_mean_size": 27.5}}}]}